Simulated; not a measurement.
{"property": "binding energies and charge levels of a defect pair", "host": "germanium", "formula": "Ge", "space_group": "Fd-3m", "defect": "C on a site of Ge next to a vacancy of Ge", "symbol": "C_Ge–v_Ge", "method": "The defects' values and the gaps are calculated by DFT, and not measured. The main ones are the hybrid HSE06's, with r²SCAN's beside them where those were obtained. The program is the DFT code (and for some runs version 0.2.0), a plane-wave PAW code, at 420 eV, with one mean-value k-point in each supercell. In every functional the cell is held at r²SCAN's lattice, and the host's sites and the distances between them are r²SCAN's. At each charge r²SCAN relaxed many starts in the small cell (sites, bonds made or broken, spins and random moves), and the best of those in the main cell. HSE06 then relaxed the best few at the charges that might be stable, with further starts where a carrier might settle on one atom. In the main cell the lowest states' energies add r²SCAN's change from that k-point to a 2×2×2 mesh. Charged cells have Kumagai and Oba's correction (Phys. Rev. B 89, 195205), by our own code, with the static permittivity. Band edges are the perfect crystal's in the same functional, a hybrid's from a coarse mesh plus r²SCAN's change to a fine one, and they aren't shifted to the measured gap. As a check of the size, r²SCAN's lowest structures were relaxed again in the large cell. There is no spin–orbit coupling, dispersion term or vibrational energy. Each run's spin is collinear and fixed. Open shells with no net spin were tried only on dangling bonds in a covalent crystal, or where some moments had turned over by themselves. Holes on separate anions were mostly tried only with parallel spins, so their net spin is undecided.", "known_error": "Against 60 measured levels of pairs, most of them in Si and none a deep one in an oxide, this method's HSE06 missed by 0.09 eV on average and by at most 0.42, so close levels or spins may be in the wrong order, and 14 of the 60 came out metastable or at or beyond a band's edge. Against 18 measured binding energies HSE06 missed by 0.21 eV on average and by at most 0.74, nearly always binding too strongly. Other functionals' values weren't checked against measurements. Levels in wide-gap oxides and nitrides are probably less sure, since they move with the share of exact exchange. The large cell moved about 95% of r²SCAN's levels and bindings by 0.09 eV or less, though it tends to move a layered host's further. Searching 61 defects again, with three times the random moves, found a lower state in HSE06 for 5 of them, by 0.2 to 0.5 eV, and at 7 of 183 stable charges.", "definitions": "The two parts are nearest neighbours of their kinds of site, and an interstitial lies beside its partner or on an atom beside it. A binding energy is the separate parts' energy less the pair's, so it's positive where they attract. At a fixed charge the parts share it in the cheapest way that their counted states allow, which may leave a hole (h⁺) or an electron (e⁻) to the crystal. At a given Fermi level each has its own stable charge, and electrons come and go at that level. A neutral defect is the lowest of its neutral state and its charged ones with their carriers given to the crystal, at the band's edge or self-trapped. Each charge has the lowest sites, shape and spin that were found for it, so a level may join states on unlike sites. Levels are thermodynamic. Stable charges, structures and unlabelled values are HSE06's. A level at or just beyond an edge is of a localised state, and may lie inside the real gap, above all where HSE06's is too narrow. Another functional's values are for the same charges, from its own valence band, and may lie outside its own gap. They're left out where no such state was obtained in it, or its lowest isn't counted. A state isn't counted if a carrier has over 30% of its weight spread on the far half of the atoms, so shallow, hydrogen-like levels are missing, and such a donor or acceptor shows as charged across the gap. Nor is one in which the host breaks down at an extreme charge, by joining its anions with more holes than the parts bring or by further atoms leaving their sites, though most that have a milder charge's shape do count, as do most pairs with v_O at +2. Such states weren't searched in full. A state's energy is its cell's less the perfect cell's, with its electrons exchanged at the valence band's top and no reservoir for its atoms. Its nearest atoms are in Å from its middle. An atom's moment is the spin in its share of the cell, which can be a neighbour's dangling bond's. A small v is a vacancy.", "notes_with_values_in_HSE06_unless_they_name_another_method": ["Some of these results are doubtful; see the notes after them."], "band_gap_eV": {"HSE06": 0.75, "r2SCAN": 0.35}, "binding_energies": {"at_fixed_charge": [{"reaction": "C_Ge(0) + v_Ge(0) → C_Ge–v_Ge(0)", "binding_eV": {"HSE06": 0.16, "r2SCAN": 0.12, "r2SCAN_in_the_large_cell": 0.12}}, {"reaction": "C_Ge(0) + v_Ge(-1) → C_Ge–v_Ge(-1)", "binding_eV": {"HSE06": 0.14, "r2SCAN": 0.14, "r2SCAN_in_the_large_cell": 0.16}}, {"reaction": "C_Ge(0) + v_Ge(-2) → C_Ge–v_Ge(-2)", "binding_eV": {"HSE06": 0.07, "r2SCAN": 0.13, "r2SCAN_in_the_large_cell": 0.13}}, {"reaction": "C_Ge(0) + v_Ge(-3) → C_Ge–v_Ge(-3)", "binding_eV": {"HSE06": 0.04, "r2SCAN": 0.12, "r2SCAN_in_the_large_cell": 0.07}}], "by_fermi_level_in_HSE06": [{"fermi_level": "the valence band's top", "reaction": "C_Ge(0) + v_Ge(0) → C_Ge–v_Ge(0)", "binding_eV": {"HSE06": 0.16}}, {"fermi_level": "mid-gap", "reaction": "C_Ge(0) + v_Ge(-2) → C_Ge–v_Ge(-1) + e⁻", "binding_eV": {"HSE06": 0.1}}, {"fermi_level": "the conduction band's bottom", "reaction": "C_Ge(0) + v_Ge(-4) → C_Ge–v_Ge(-3) + e⁻", "binding_eV": {"HSE06": 0.0}}], "between_neutral_defects_in_HSE06": {"binding_eV": {"HSE06": 0.16}, "with_their_carriers_in_the_crystal": []}}, "stable_charges_in_HSE06": [0, -1, -2, -3], "charge_transition_levels": [{"transition": "(0/-1)", "above_valence_band_eV": {"HSE06": 0.19, "r2SCAN": 0.09, "r2SCAN_in_the_large_cell": 0.06}, "below_conduction_band_in_HSE06_eV": 0.56}, {"transition": "(-1/-2)", "above_valence_band_eV": {"HSE06": 0.41, "r2SCAN": 0.25, "r2SCAN_in_the_large_cell": 0.27}, "below_conduction_band_in_HSE06_eV": 0.34}, {"transition": "(-2/-3)", "above_valence_band_eV": {"HSE06": 0.61, "r2SCAN": 0.47, "r2SCAN_in_the_large_cell": 0.45}, "below_conduction_band_in_HSE06_eV": 0.14}], "levels_at_or_just_beyond_an_edge_in_HSE06": [{"transition": "(-3/-4)", "above_valence_band_eV": {"HSE06": 0.76, "r2SCAN": 0.62, "r2SCAN_in_the_large_cell": 0.58}, "below_conduction_band_in_HSE06_eV": -0.01}], "parts_alone": {"C_Ge": {"stable_charges_in_HSE06": [0], "charge_transition_levels": []}, "v_Ge": {"stable_charges_in_HSE06": [0, -1, -2, -3, -4], "charge_transition_levels": [{"transition": "(0/-1)", "above_valence_band_eV": {"HSE06": 0.17, "r2SCAN": 0.11, "r2SCAN_in_the_large_cell": 0.1}, "below_conduction_band_in_HSE06_eV": 0.58}, {"transition": "(-1/-2)", "above_valence_band_eV": {"HSE06": 0.33, "r2SCAN": 0.24, "r2SCAN_in_the_large_cell": 0.24}, "below_conduction_band_in_HSE06_eV": 0.42}, {"transition": "(-2/-3)", "above_valence_band_eV": {"HSE06": 0.58, "r2SCAN": 0.46, "r2SCAN_in_the_large_cell": 0.39}, "below_conduction_band_in_HSE06_eV": 0.17}, {"transition": "(-3/-4)", "above_valence_band_eV": {"HSE06": 0.71, "r2SCAN": 0.59, "r2SCAN_in_the_large_cell": 0.55}, "below_conduction_band_in_HSE06_eV": 0.04}], "levels_at_or_just_beyond_an_edge_in_HSE06": [{"transition": "(+1/0)", "above_valence_band_eV": {"HSE06": -0.02, "r2SCAN": -0.18, "r2SCAN_in_the_large_cell": -0.07}, "below_conduction_band_in_HSE06_eV": 0.77}]}}, "states": [{"method": "HSE06", "charge": 2, "stable_for_fermi_levels_eV": null, "net_spin_μB": 0, "structure": "One C lies 0.56 Å from a 4-fold site of Ge, with 3 Ge at 1.96 Å. A 4-fold site of Ge is empty, 3.02 Å from the C.", "energy_eV": {"HSE06": 8346.826}, "of_which_Kumagai_Oba_correction_eV": -0.045}, {"method": "HSE06, with r²SCAN's change to the finer mesh in its energy", "charge": 1, "stable_for_fermi_levels_eV": null, "net_spin_μB": 1, "structure": "One C lies 0.58 Å from a 4-fold site of Ge, with 3 Ge at 2.00 Å. A 4-fold site of Ge is empty, 3.04 Å from the C. Its largest moments, in μB, are 0.68 on C.", "energy_eV": {"HSE06": 8346.472}, "of_which_Kumagai_Oba_correction_eV": -0.067}, {"method": "HSE06, with r²SCAN's change to the finer mesh in its energy", "charge": 0, "stable_for_fermi_levels_eV": [0.0, 0.19], "net_spin_μB": 0, "structure": "One C lies 0.58 Å from a 4-fold site of Ge, with 3 Ge at 2.00 Å. A 4-fold site of Ge is empty, 3.04 Å from the C. Its largest moments, in μB, are 0.68 on C and -0.36 on Ge. With opposed moments it may be a broken-symmetry stand-in, in which case the true spin state and the gaps to other spins may differ.", "energy_eV": {"HSE06": 8346.427}, "of_which_Kumagai_Oba_correction_eV": 0, "nearest_atoms": ["C 0.88 0.88 -0.88", "Ge 1.84 -0.60 -1.83", "Ge -0.60 1.83 -1.83", "Ge 1.84 1.83 0.60", "Ge -2.23 0.22 2.05", "Ge -2.24 -2.05 -0.22", "Ge 0.37 -2.21 2.21"], "next_state_found": {"method": "HSE06, with r²SCAN's change to the finer mesh in its energy", "higher_by_eV": {"HSE06": 0.02}, "net_spin_μB": 2, "structure": "One C lies 0.58 Å from a 4-fold site of Ge, with 3 Ge at 2.00 Å. A 4-fold site of Ge is empty, 3.04 Å from the C. Its largest moments, in μB, are 0.69 on C and 0.36 on Ge."}}, {"method": "HSE06, with r²SCAN's change to the finer mesh in its energy", "charge": -1, "stable_for_fermi_levels_eV": [0.19, 0.41], "net_spin_μB": 1, "structure": "One C lies 0.56 Å from a 4-fold site of Ge, with 3 Ge at 1.99 Å. A 4-fold site of Ge is empty, 3.02 Å from the C. Its largest moments, in μB, are 0.61 on C.", "energy_eV": {"HSE06": 8346.612}, "of_which_Kumagai_Oba_correction_eV": 0.176, "nearest_atoms": ["C -0.87 0.87 0.87", "Ge 0.59 1.84 1.81", "Ge -1.81 1.84 -0.59", "Ge -1.82 -0.60 1.82", "Ge 2.05 0.26 -2.06", "Ge -0.18 -2.25 -1.98", "Ge 1.97 -2.25 0.19"], "next_state_found": {"method": "HSE06, with r²SCAN's change to the finer mesh in its energy", "higher_by_eV": {"HSE06": 0.02}, "net_spin_μB": 3, "structure": "One C lies 0.56 Å from a 4-fold site of Ge, with 3 Ge at 1.99 Å. A 4-fold site of Ge is empty, 3.02 Å from the C. Its largest moments, in μB, are 0.63 on C, 0.28 on Ge, 0.27 on Ge and 0.27 on Ge."}}, {"method": "HSE06, with r²SCAN's change to the finer mesh in its energy", "charge": -2, "stable_for_fermi_levels_eV": [0.41, 0.61], "net_spin_μB": 2, "structure": "One C lies 0.55 Å from a 4-fold site of Ge, with 3 Ge at 1.99 to 2.00 Å. A 4-fold site of Ge is empty, 3.01 Å from the C. Its largest moments, in μB, are 0.61 on C, 0.19 on Ge and 0.18 on Ge.", "energy_eV": {"HSE06": 8347.021}, "of_which_Kumagai_Oba_correction_eV": 0.465, "nearest_atoms": ["C -0.87 0.87 0.87", "Ge 2.03 0.23 -2.03", "Ge 0.60 1.82 1.81", "Ge -1.81 1.82 -0.60", "Ge -1.82 -0.61 1.82", "Ge 2.03 -2.12 0.24", "Ge -0.24 -2.12 -2.04"]}, {"method": "HSE06, with r²SCAN's change to the finer mesh in its energy", "charge": -3, "stable_for_fermi_levels_eV": [0.61, 0.75], "net_spin_μB": 1, "structure": "One C lies 0.54 Å from a 4-fold site of Ge, with 3 Ge at 1.99 to 2.00 Å. A 4-fold site of Ge is empty, 3.00 Å from the C. Its largest moments, in μB, are 0.61 on C.", "energy_eV": {"HSE06": 8347.632}, "of_which_Kumagai_Oba_correction_eV": 0.869, "nearest_atoms": ["C -0.87 0.87 0.86", "Ge 2.00 0.18 -2.00", "Ge -0.24 -2.00 -2.06", "Ge 2.06 -1.99 0.24", "Ge 0.62 1.81 1.81", "Ge -1.81 1.81 -0.62", "Ge -1.81 -0.61 1.81"]}, {"method": "HSE06, with r²SCAN's change to the finer mesh in its energy", "charge": -4, "stable_for_fermi_levels_eV": null, "net_spin_μB": 0, "structure": "One C lies 0.42 Å from a 4-fold site of Ge, with 3 Ge at 1.95 Å. A 4-fold site of Ge is empty, 2.88 Å from the C.", "energy_eV": {"HSE06": 8348.389}, "of_which_Kumagai_Oba_correction_eV": 1.409}], "search": {"charges_tried": [-6, -5, -4, -3, -2, -1, 0, 1, 2, 3, 4], "r2SCAN_relaxations_in_the_small_cell": 559, "r2SCAN_relaxations_in_the_main_cell": 106, "HSE06_relaxations": 13}, "host_crystal": {"lattice": "relaxed in r²SCAN", "primitive_cell_Å": ["0.0000 2.8377 -2.8377", "-2.8373 -2.8377 0.0000", "0.0000 2.8377 2.8377"], "atoms_Å": ["Ge -2.1280 0.7094 -2.1283", "Ge -0.7093 2.1283 2.1283"], "static_permittivity_in_r2SCAN_xx_yy_zz": [17.6, 17.6, 17.6], "supercells": {"small": {"atoms": 64, "nearest_image_Å": 11.3}, "main": {"atoms": 216, "nearest_image_Å": 17.0, "matrix": [[3, 6, 3], [3, 0, 3], [3, 0, -3]], "k_point": [0.23, -0.23, -0.25]}, "large": {"atoms": 440, "nearest_image_Å": 23.7}}}, "notes_on_the_results": {"notes_with_values_in_HSE06_unless_they_name_another_method": ["C_Ge–v_Ge(0) has another spin within 0.1 eV, so its spin is undecided.", "C_Ge–v_Ge(-1) has another spin within 0.1 eV, so its spin is undecided.", "v_Ge(0) has another spin within 0.1 eV, so its spin is undecided.", "v_Ge(-1) has another spin within 0.1 eV, so its spin is undecided.", "v_Ge(-2) has another spin within 0.1 eV, so its spin is undecided."]}, "run_times": ["search of many r²SCAN relaxations, four at a time, in the small cell, 15 runs (63 to 64 atoms): 1,150 to 2,724 s each on 16 vCPUs (AMD EPYC).", "r²SCAN relaxation, in the main cell: 79 s on 32 vCPUs (AMD EPYC).", "r²SCAN relaxation, in the main cell, 109 runs: 6 to 40 s each on one H100.", "HSE06 band edges, in the primitive cell (2 atoms): 10 s on 32 vCPUs (AMD EPYC).", "r²SCAN band edges, in the primitive cell, 2 runs (2 atoms): 6 to 20 s each on 32 vCPUs (AMD EPYC).", "HSE06 relaxation, in the main cell, 14 runs: 16 to 1,061 s each on one H100.", "r²SCAN single point, in the main cell on 2×2×2 k-points: 239 s on 32 vCPUs (AMD EPYC).", "r²SCAN single point, in the main cell on 2×2×2 k-points, 27 runs: 10 to 30 s each on one H100.", "r²SCAN single point, in the main cell, 10 runs: 5 to 17 s each on one H100.", "r²SCAN relaxation, in the large cell, 7 runs: 14 to 84 s each on one H100."]}